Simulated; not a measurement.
{"material": "amorphous SiO₂/largely crystalline HfO₂ with an oxide layer of 75% Sc and 25% Gd", "family": "dipole layers between amorphous silica and largely crystalline hafnia", "design": {"dopant": "Sc", "codopant": "Gd", "share": 25}, "added_cations_1e14_per_cm2": {"Gd": 1.81, "Sc": 5.44}, "method": "Learned potentials made this structure. NEP89 quenched the two films, and PET-MAD relaxed them, and then, with every mass set to 25 u, melted the middle of the stack at 5000 K, held it at 3200 K for 4.5 ps, cooled it to 1400 K in 9 ps and then to 100 K, and relaxed it. r²SCAN in VASP at 420 eV (PAW, Γ point, dipole correction) then relaxed it for up to 12 steps, towards 0.12 eV/Å. Atoms tagged 0 stayed where the potentials put them, and those tagged 2 moved as one body. A threshold shift is the vacuum step of a blank, which is the same stack with a layer of HfO₂, less this stack's. The learned potential is poor for open 4f shells, so it melted Y in place of Gd, and only the DFT relaxation tells the two apart. There Gd is trivalent, with its 4f electrons held in the core, so their levels are left out of the gap. Our DFT code has no PAW file of Eu, Gd or Yb with 4f in the core, so VASP calculated these cells. The undoped ones are our DFT code's.", "check_against_measurements": "This method missed its check: for six elements, differences between mean shifts were 0.32 V off, where 0.25 was allowed and predicting no change gives 0.44. That supports a large change's direction, and not its size. The other quantities are unchecked. Measured with Gd alone, in other stacks: about −0.35 V from a cap of unknown dose, though +0.11 V without the gate's silicon overlayer (Caraveo-Frescas et al., Applied Physics Letters, 2012). Measured with Sc alone, in other stacks: −0.05 V for a whole film of its oxide, with fixed charge taken out (Adachi et al., ECS Transactions 11(4), 157, 2007).", "limits": "There is no silicon channel, gate metal or fixed charge, and the layer was put at the interface by hand. The potentials have no explicit long-range electrostatics. PET-MAD's energies favour large dipoles more than r²SCAN's do, so it probably exaggerates differences between layers. The slab's free faces can set its gap. The melt's height is fixed by an assumed volume for each oxide, which the added thickness mostly repeats.", "note": "This is one small glass. Its step scatters from glass to glass by 0.6 to 1.2 V, depending on the layer, so only the mean of many is a prediction. A state's shares are of its weight inside VASP's PAW spheres, and another division would give other shares.", "zero_of_the_shifts": "The blank only adds HfO₂ to HfO₂, which should shift nothing, yet its vacuum step lies 0.26 ± 0.05 V from that of the stack with no layer, for an unknown cause. So the zero of these shifts is unsure by about that much, and those from the blank were mostly more negative than the measured ones.", "threshold_shift_of_all_cells_V": {"mean": -0.302, "standard_error": 0.073, "cells": 128, "mean_from_the_stack_with_no_layer": -0.037}, "r2SCAN": {"vacuum_step_hafnia_less_silica_eV": 0.583, "slab_gap_eV": 3.804, "highest_filled_state_shares": {"Si": 0.0, "O": 0.95, "Hf": 0.05, "Gd": 0.0, "Sc": 0.0}, "lowest_empty_state_shares": {"Si": 0.25, "O": 0.52, "Hf": 0.01, "Gd": 0.18, "Sc": 0.03}, "threshold_shift_V": -2.675, "largest_force_left_eV_per_angstrom": 0.551, "dopants": {"Gd": {"effective_coordination_number": 5.26, "oxygen_bond_angstrom": 2.288, "share_of_its_oxygens_on_Si": 0.67, "share_of_its_oxygens_on_Hf": 0.11}, "Sc": {"effective_coordination_number": 4.95, "oxygen_bond_angstrom": 2.07, "share_of_its_oxygens_on_Si": 0.26, "share_of_its_oxygens_on_Hf": 0.74}}, "Si_O_Si_bridges": 43, "oxygens_on_one_Si": 10, "O_O_bonds": 0}, "structure_from_the_learned_potentials": {"cell_angstrom": [10.5, 10.5, 29.0], "elements": "Si O Si Si Si O O O O Si O O Si O O O O O Si O O Si O O Si Si O Si O Si O O O O Si O O Si O Si O O O Si Si O Si Si Si O Si O O O Si O O O O O O O O Si O O O O O Si O O O Hf Hf Hf Hf Hf Hf O Hf O Hf O O O O O Hf Hf O O O O Hf O O O Hf O O O O O Hf O O O O Hf Hf Hf Hf O O O O O O O O Hf O Hf O O O Hf O O O O Hf O O O O Hf O Hf O O Hf O O O O Gd Sc O Gd O Sc O O O O O O O Sc Sc Sc Sc", "tags": "11110110001110111110001100100110001001000111100100111100011001000011011112122121111121212221122221111212121121221211221111211221112211222222122211111111111111111111", "positions_angstrom": [[6.511, 8.111, 11.885], [6.651, 8.215, 10.233], [7.472, 3.925, 15.97], [2.644, 7.875, 9.446], [8.864, 7.868, 6.432], [10.228, 10.054, 11.891], [1.342, 5.454, 12.458], [5.533, 2.681, 6.769], [7.373, 4.471, 6.129], [2.384, 2.802, 8.985], [3.503, 0.483, 12.986], [9.244, 4.067, 10.345], [5.921, 2.778, 13.762], [10.433, 10.126, 8.66], [5.122, 0.38, 10.77], [9.046, 1.47, 9.838], [9.507, 9.893, 14.836], [3.306, 9.382, 9.513], [7.941, 7.551, 9.478], [9.747, 3.645, 5.481], [7.304, 3.575, 8.574], [9.928, 2.061, 5.861], [7.294, 2.798, 14.675], [2.063, 7.757, 13.671], [4.35, 5.27, 8.889], [6.373, 3.944, 7.28], [2.073, 7.549, 10.929], [0.784, 9.171, 7.648], [3.167, 4.187, 8.77], [2.473, 4.496, 13.115], [2.423, 2.978, 12.612], [6.188, 0.344, 5.751], [8.029, 0.079, 7.596], [1.421, 7.861, 8.334], [9.949, 2.652, 10.544], [2.064, 2.247, 7.522], [4.922, 0.519, 8.103], [5.289, 5.189, 11.935], [10.311, 8.581, 6.511], [8.949, 4.845, 6.262], [3.718, 6.763, 8.969], [10.07, 2.287, 12.082], [7.987, 8.556, 12.433], [8.445, 4.62, 9.088], [4.152, 0.288, 9.498], [1.906, 10.106, 6.965], [2.13, 1.106, 6.388], [9.462, 8.673, 11.719], [5.07, 1.144, 6.603], [5.334, 5.141, 7.621], [4.98, 0.202, 12.393], [5.463, 9.144, 12.57], [3.147, 1.567, 9.772], [9.269, 8.121, 10.204], [7.746, 10.481, 5.99], [3.649, 1.097, 5.805], [9.071, 6.394, 5.757], [5.084, 4.986, 10.322], [6.049, 3.889, 12.565], [9.815, 1.931, 7.49], [0.899, 1.515, 5.39], [6.041, 1.261, 13.094], [9.45, 4.824, 7.819], [9.256, 0.728, 8.429], [8.181, 7.773, 7.917], [7.981, 8.925, 5.551], [6.088, 6.58, 12.21], [8.995, 4.395, 15.849], [8.751, 1.072, 5.273], [1.447, 7.069, 12.356], [7.75, 5.959, 9.625], [0.995, 2.752, 9.908], [1.93, 0.974, 20.055], [7.178, 9.07, 23.298], [4.22, 4.994, 16.026], [8.928, 6.486, 22.199], [5.425, 1.235, 22.196], [3.838, 4.775, 19.522], [5.425, 6.484, 22.2], [6.187, 4.846, 15.719], [7.231, 4.81, 19.592], [4.433, 6.689, 15.167], [8.885, 2.027, 18.092], [4.329, 5.837, 17.862], [1.924, 10.365, 23.667], [0.26, 0.915, 18.128], [0.18, 5.078, 21.72], [5.361, 8.923, 19.788], [0.177, 9.073, 23.298], [1.925, 6.485, 22.203], [0.173, 10.327, 21.714], [8.956, 0.954, 19.988], [3.757, 0.87, 18.153], [3.674, 10.322, 21.712], [0.176, 3.821, 23.3], [7.177, 2.348, 21.908], [1.924, 2.671, 23.724], [5.548, 3.641, 19.685], [0.327, 5.181, 16.227], [3.563, 8.415, 17.809], [8.948, 6.175, 20.111], [8.927, 7.922, 23.726], [0.526, 3.624, 17.762], [5.425, 10.363, 23.669], [8.81, 7.503, 18.527], [0.177, 7.603, 21.908], [8.959, 3.65, 19.464], [7.164, 0.923, 18.126], [8.924, 10.364, 23.673], [3.668, 10.008, 19.592], [8.927, 1.235, 22.198], [3.676, 9.071, 23.297], [0.13, 10.075, 19.662], [1.926, 7.925, 23.727], [5.441, 0.936, 20.094], [5.437, 6.184, 20.1], [7.178, 10.321, 21.713], [3.675, 7.597, 21.911], [2.044, 3.685, 19.8], [8.866, 8.912, 19.988], [3.738, 3.439, 17.784], [7.117, 10.047, 19.607], [0.176, 2.355, 21.906], [2.093, 2.195, 18.316], [1.974, 6.216, 19.831], [7.177, 7.598, 21.909], [8.923, 5.113, 23.67], [1.741, 7.544, 18.294], [7.206, 8.649, 18.055], [2.035, 1.729, 16.32], [5.426, 2.671, 23.723], [3.672, 5.07, 21.717], [0.255, 4.716, 19.562], [7.263, 6.131, 18.145], [7.174, 5.072, 21.715], [3.675, 2.348, 21.909], [5.424, 5.112, 23.672], [3.675, 3.819, 23.3], [8.928, 2.672, 23.726], [1.923, 1.237, 22.195], [2.282, 4.36, 14.776], [5.426, 7.922, 23.723], [7.176, 3.819, 23.298], [1.926, 5.114, 23.679], [4.605, 2.947, 14.688], [0.912, 1.149, 14.078], [9.316, 1.67, 16.139], [9.104, 1.282, 13.978], [5.522, 7.433, 18.418], [2.088, 6.383, 16.54], [1.454, 1.003, 12.003], [10.001, 6.767, 15.509], [2.711, 2.07, 14.558], [0.01, 8.641, 18.118], [10.466, 6.094, 18.056], [7.228, 3.31, 17.482], [1.906, 8.96, 19.79], [3.855, 5.247, 12.681], [10.371, 7.542, 12.493], [1.464, 9.148, 15.898], [3.045, 7.939, 15.568], [0.112, 8.324, 14.62], [5.432, 2.072, 18.399], [0.482, 0.404, 16.096]]}, "structure_after_r2SCAN": {"cell_angstrom": [10.5, 10.5, 29.0], "elements": "Si O Si Si Si O O O O Si O O Si O O O O O Si O O Si O O Si Si O Si O Si O O O O Si O O Si O Si O O O Si Si O Si Si Si O Si O O O Si O O O O O O O O Si O O O O O Si O O O Hf Hf Hf Hf Hf Hf O Hf O Hf O O O O O Hf Hf O O O O Hf O O O Hf O O O O O Hf O O O O Hf Hf Hf Hf O O O O O O O O Hf O Hf O O O Hf O O O O Hf O O O O Hf O Hf O O Hf O O O O Gd Sc O Gd O Sc O O O O O O O Sc Sc Sc Sc", "tags": "11110110001110111110001100100110001001000111100100111100011001000011011112122121111121212221122221111212121121221211221111211221112211222222122211111111111111111111", "positions_angstrom": [[6.708, 8.005, 11.908], [6.848, 8.238, 10.271], [8.194, 3.586, 15.85], [2.659, 7.883, 9.419], [8.864, 7.868, 6.432], [10.346, 9.891, 11.905], [1.564, 5.179, 11.964], [5.533, 2.681, 6.769], [7.373, 4.471, 6.129], [2.384, 2.802, 8.985], [3.746, 0.345, 12.858], [9.262, 3.997, 10.363], [6.35, 2.705, 13.621], [10.433, 10.126, 8.66], [5.248, 0.281, 10.679], [9.04, 1.438, 9.848], [10.13, 9.455, 14.755], [3.289, 9.404, 9.503], [8.084, 7.51, 9.499], [9.747, 3.645, 5.481], [7.304, 3.575, 8.574], [9.928, 2.061, 5.861], [7.744, 2.557, 14.508], [2.386, 7.13, 13.581], [4.35, 5.27, 8.889], [6.373, 3.944, 7.28], [2.126, 7.584, 10.901], [0.784, 9.171, 7.648], [3.167, 4.187, 8.77], [2.615, 4.248, 12.812], [2.762, 2.767, 12.223], [6.188, 0.344, 5.751], [8.029, 0.079, 7.596], [1.421, 7.861, 8.334], [9.994, 2.59, 10.558], [2.064, 2.247, 7.522], [4.922, 0.519, 8.103], [5.467, 5.074, 11.882], [10.311, 8.581, 6.511], [8.949, 4.845, 6.262], [3.718, 6.763, 8.969], [10.257, 2.143, 12.047], [8.189, 8.324, 12.513], [8.473, 4.576, 9.11], [4.187, 0.276, 9.488], [1.906, 10.106, 6.965], [2.13, 1.106, 6.388], [9.661, 8.46, 11.805], [5.07, 1.144, 6.603], [5.334, 5.141, 7.621], [5.23, 0.125, 12.302], [5.71, 9.09, 12.574], [3.177, 1.546, 9.743], [9.454, 7.94, 10.256], [7.746, 10.481, 5.99], [3.649, 1.097, 5.805], [9.071, 6.394, 5.757], [5.149, 4.945, 10.272], [6.399, 3.839, 12.431], [9.815, 1.931, 7.49], [0.899, 1.515, 5.39], [6.293, 1.198, 12.934], [9.45, 4.824, 7.819], [9.256, 0.728, 8.429], [8.181, 7.773, 7.917], [7.981, 8.925, 5.551], [6.196, 6.498, 12.136], [9.702, 4.018, 15.508], [8.751, 1.072, 5.273], [1.626, 6.792, 12.232], [7.803, 5.93, 9.63], [0.99, 2.726, 9.838], [2.953, 0.325, 19.714], [8.227, 8.394, 22.999], [4.91, 4.692, 15.94], [9.977, 5.81, 21.9], [6.474, 0.558, 21.898], [4.781, 4.166, 19.312], [6.475, 5.808, 21.902], [6.875, 4.506, 15.834], [8.21, 4.229, 19.332], [5.209, 6.32, 14.964], [9.845, 1.468, 17.929], [4.918, 5.522, 17.8], [2.974, 9.689, 23.369], [1.195, 0.366, 17.84], [1.23, 4.401, 21.421], [6.369, 8.308, 19.385], [1.226, 8.397, 23.0], [2.975, 5.808, 21.905], [1.222, 9.651, 21.416], [9.982, 0.309, 19.724], [4.742, 0.382, 17.855], [4.724, 9.646, 21.414], [1.226, 3.144, 23.002], [8.227, 1.671, 21.61], [2.973, 1.995, 23.426], [6.511, 3.048, 19.424], [1.043, 4.66, 16.107], [4.4, 8.027, 17.401], [9.959, 5.546, 19.806], [9.977, 7.246, 23.427], [1.363, 3.071, 17.428], [6.475, 9.687, 23.371], [9.915, 6.869, 18.109], [1.227, 6.927, 21.61], [9.932, 3.028, 19.267], [8.163, 0.345, 17.878], [9.974, 9.687, 23.375], [4.686, 9.441, 19.27], [9.977, 0.559, 21.9], [4.726, 8.394, 22.998], [1.198, 9.43, 19.353], [2.975, 7.248, 23.429], [6.446, 0.28, 19.799], [6.513, 5.55, 19.787], [8.228, 9.644, 21.414], [4.725, 6.92, 21.613], [2.99, 3.024, 19.489], [9.943, 8.303, 19.586], [4.647, 2.995, 17.507], [8.175, 9.398, 19.294], [1.225, 1.679, 21.607], [3.075, 1.603, 17.992], [3.046, 5.532, 19.742], [8.226, 6.921, 21.611], [9.972, 4.437, 23.372], [2.897, 6.853, 18.192], [8.279, 8.042, 17.727], [2.924, 1.248, 15.997], [6.476, 1.995, 23.424], [4.722, 4.394, 21.418], [1.216, 4.065, 19.373], [8.306, 5.522, 17.857], [8.223, 4.395, 21.416], [4.725, 1.672, 21.611], [6.474, 4.436, 23.374], [4.724, 3.143, 23.002], [9.977, 1.995, 23.428], [2.973, 0.56, 21.896], [2.242, 3.972, 14.401], [6.476, 7.246, 23.425], [8.226, 3.143, 23.0], [2.975, 4.438, 23.381], [5.019, 2.956, 14.52], [1.318, 1.003, 13.866], [10.053, 1.284, 15.934], [9.516, 0.85, 13.885], [6.607, 6.822, 18.085], [2.909, 5.866, 16.19], [1.651, 0.833, 11.774], [10.541, 6.45, 16.013], [3.164, 1.876, 14.236], [1.222, 7.997, 17.889], [11.651, 5.491, 17.992], [8.162, 2.802, 17.305], [3.009, 8.297, 19.62], [4.051, 5.021, 12.648], [10.593, 7.319, 12.552], [2.198, 8.838, 15.478], [3.774, 7.572, 15.365], [0.646, 7.833, 14.746], [6.437, 1.503, 18.148], [1.245, 0.059, 15.77]]}, "run_times": ["melt and quench of 2 cells with the learned potential PET-MAD, 64 runs (164 atoms): 2,049 to 6,253 s each on 4 vCPUs (AMD EPYC, Intel Xeon).", "r²SCAN relaxation in VASP, 128 runs (164 atoms): 1,185 to 4,456 s each on 16 vCPUs (AMD EPYC, Intel Xeon).", "HSE06 single point in VASP, 4 runs (164 atoms): 1,251 to 1,996 s each on 16 vCPUs (AMD EPYC, Intel Xeon)."]}